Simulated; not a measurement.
{"step": "HI* → H* + I*", "covered_by": "I*, 7 in the cell, or 6.0 a nm²", "face": "NiSi(111)", "about": "Part of a network of reactions for the thermal atomic layer deposition of NiSi on itself. The slab was cut from the crystal at rev-vdW-DF2's lattice (a = 5.156, b = 3.364, c = 5.600 Å), and is 8.2 Å thick, with its lowest 57% of atoms held and Ni and Si outermost. In rev-vdW-DF2 it had the lowest surface energy, by only 1 to 3%, of 39 endings of 9 low-index faces that aren't polar, each in its smallest cell, at chemical potentials midway between those of the film's equilibria with its two neighbouring solids. In rev-vdW-DF2's tests of this slab with Cl, CO and an adatom, a finer k-mesh than the energies' moved an energy of adsorption by up to 0.01 eV (0.8%), a wider cell (where the site was the same) by 0.009 eV (0.7%), and more held layers by 0.03 eV (2.3%), where the percentages are of those energies' mean size.", "method": "Plane-wave PAW DFT in our DFT code. rev-vdW-DF2 made the structures and vibrations, from starts that learned potentials proposed, and r²SCAN+rVV10, optB88-vdW and RPBE are single points on those structures. optB88-vdW is close kin to rev-vdW-DF2, so their agreement shows little. RPBE has no dispersion, so it binds large fragments too weakly, to the slab and to each other. A star marks what is adsorbed. Energies are electronic, with no zero-point energy unless they say so. PET-MAD ran with D3 dispersion. The slab is Ni42Si48, with its lowest 51 atoms held, in a cell of 1.16 nm² by 27.5 Å, with a dipole correction. Its k-mesh is 2×2 shifted for structures and 3×3 shifted for energies, which are extrapolated from a Gaussian smearing of 0.2 eV. Each energy had a search for lower electronic states. rev-vdW-DF2's also tested for a magnet, and the other methods have spin only where it found one. In a bond or a structure the slab's atoms are marked (s) and the layer's (l), and z is from the slab's highest atom under the layer alone. Atoms count as bonded within 1.22 times the sum of their covalent radii plus 0.1 Å, and hollows of different stacking aren't told apart. Wavenumbers are with the slab held still, so by the reduced mass the stretch of a bond to one of its atoms is too low, by up to about half where that atom is much the lighter. The layer is held still too, so the stretch of a heavy atom's bond to one of its light atoms can be several times too low. The layer's copies are spectators, and whatever the equation names is added to them. Every structure has that same count, which stay whole on the slab but are arranged anew, and its energy is taken against the layer alone, as its own search arranged it, which needn't be the lowest way. What is added can squeeze the spectators into the rest of a small cell, which can cost more than on a wide face at this coverage. Only a metal atom that is added, bare or in a complex, may bond to spectators, and not if one of its ligands is their like. Any other bond to one counts as another species, and so as another step. Whether such a layer would form, or last at a process's temperature, isn't tested here. Each reactant and product is at its lowest found, in a cell of its own with the whole layer.", "the_layer_alone_in_rev-vdW-DF2": {"copies_by_their_bonds": {"I to 1 Ni and 1 Si": 3, "I to 1 Si": 3, "I to 2 Si": 1}}, "search": "The learned potential PET-MAD began 18 scans and 40 guesses with the bonds half made, tried tops in 96 further arrangements of the spectators, and refined the lowest. A further search put DFT's top on the clean face among the spectators. DFT tried only the lowest few paths, and a lower one may exist. Moves between sites, of the spectators too, are taken to be faster than the step.", "known_errors": ["Against 15 barriers of small molecules on Ru, Rh, Ir and NiAl, derived from measurements (three are those of functionals that match molecular beams, one of them RPBE), the mean absolute error was 0.41 eV (46% of the mean size) in rev-vdW-DF2, 0.50 (55%) in r²SCAN+rVV10, 0.35 (39%) in optB88-vdW and 0.16 (18%) in RPBE. On average rev-vdW-DF2 put the 7 from the gas 0.56 eV (77%) too low, the 5 splittings on the surface 0.29 eV (31%) too low and the 3 recombinations 0.28 eV (22%) too high. In rev-vdW-DF2, 29 differences between them of over 0.2 eV (0.87 on average) were 58% off, and 86% had the right sign. So rev-vdW-DF2 missed our pass mark (0.2 eV and 25%, with differences under 50% off and 85% right in sign). RPBE met it. Trends between faces are barely tested. No measured case had a halogen, a precursor or a large ligand, or was on Mo or a silicide.", "That check is of clean faces. Among spectators only two values were checked, water's binding among O on Ru and CO's barrier to burning among O on Rh (with 0.44 of a layer, against the measured 0.5), and the mean absolute error was 0.18 eV (20% of the mean size) in rev-vdW-DF2, 0.33 (37%) in r²SCAN+rVV10, 0.18 (21%) in optB88-vdW and 0.27 (30%) in RPBE. These are too few for a pass.", "A lower arrangement may exist. A fragment that is no step's reactant has seldom had such a start.", "Of 161 random states and tops on covered faces, a search twice as long from another seed found one lower by over 0.1 eV for 29 (18%), by 1.12 eV at most, and only a higher one for 25. It found one for 1 of the 2 that had none.", "In 14 random cases with no spin in the narrower cells, VASP's r²SCAN+rVV10 gave the saddles' heights over their two ends within 0.008 eV of this program's on average (1.0% of their mean size), and 0.04 eV at worst."], "outcome": "The top is a saddle that was converged on DFT's forces, with a negative curvature along its mode. DFT relaxations from its two sides gave the structures before and after it. Those could stop at 0.05 eV/Å, so either may be a shelf and no true minimum.", "top_above_the_reactants_eV": {"covered": {"r²SCAN+rVV10": 0.73, "optB88-vdW": 0.81, "RPBE": 1.23}, "clean": {"rev-vdW-DF2": 0.06, "r²SCAN+rVV10": 0.03, "optB88-vdW": 0.06, "RPBE": 0.05}}, "top_above_the_free_molecule_eV": {"covered": {"r²SCAN+rVV10": 0.42, "optB88-vdW": 0.47, "RPBE": 1.3, "signs": "agree"}, "clean": {"rev-vdW-DF2": -0.34, "r²SCAN+rVV10": -0.38, "optB88-vdW": -0.36, "RPBE": 0.1}}, "top_above_the_products_eV": {"covered": {"r²SCAN+rVV10": 1.18, "optB88-vdW": 1.11, "RPBE": 0.97}, "clean": {"rev-vdW-DF2": 1.94, "r²SCAN+rVV10": 2.18, "optB88-vdW": 1.98, "RPBE": 1.93}}, "reaction_energy_eV": {"covered": {"rev-vdW-DF2": -0.38, "r²SCAN+rVV10": -0.45, "optB88-vdW": -0.3, "RPBE": 0.25, "range": "0.70 eV, 203% of their mean size (0.15 eV without RPBE)", "signs": "differ, but only by RPBE's"}, "clean": {"rev-vdW-DF2": -1.89, "r²SCAN+rVV10": -2.15, "optB88-vdW": -1.92, "RPBE": -1.88}}, "rise_of_the_top_from_the_clean_face_eV": {"r²SCAN+rVV10": 0.8, "optB88-vdW": 0.83, "RPBE": 1.2, "signs": "agree"}, "rates": {"about": "By transition-state theory, at kT/h over the highest in free energy of the top and the two sides, with no tunnelling, diffusion or count of equivalent paths. Where two fragments meet, a constant is per site, and is to be multiplied by both coverages. The adsorbate's atoms vibrate harmonically on a rigid slab, with imaginary modes and those under 50 cm⁻¹ raised to that, which understates the entropy of what is loosely bound. They leave out the layer's own vibrations and the entropy of its arrangements.", "°C": [200, 300, 400], "forward": {"rev-vdW-DF2_zero_point_change_to_the_top_eV": -0.04, "rev-vdW-DF2_prefactor_over_the_top_at_300_°C_per_s": "2.1e+12", "log10_rate_constant_per_s": {"rev-vdW-DF2": [5.1, 6.4, 7.3], "r²SCAN+rVV10": [5.0, 6.3, 7.2], "optB88-vdW": [4.1, 5.6, 6.6], "RPBE": [-0.3, 1.9, 3.5], "range": [5.4, 4.5, 3.8], "range_without_RPBE": [1.0, 0.8, 0.7]}}, "backward": {"rev-vdW-DF2_zero_point_change_to_the_top_eV": -0.1, "rev-vdW-DF2_prefactor_over_the_top_at_300_°C_per_s": "1.7e+13", "log10_rate_constant_per_s": {"rev-vdW-DF2": [2.5, 4.4, 5.8], "r²SCAN+rVV10": [1.7, 3.7, 5.2], "optB88-vdW": [2.3, 4.3, 5.7], "RPBE": [3.8, 5.5, 6.7], "range": [2.1, 1.8, 1.5], "range_without_RPBE": [0.8, 0.7, 0.6]}}, "from_the_gas": {"about": "Of an ideal gas that is trapped at every collision, and then either leaves or takes this step, on 15 sites a nm². It assumes a free way to where the path begins, which may be a ready hole in the layer, so the real chance may be orders of magnitude lower.", "collisions_per_site_and_s_at_10_Pa": [7100.0, 6500.0, 6000.0], "log10_chance_per_collision_if_the_way_in_is_free": {"rev-vdW-DF2": [-6.9, -6.0, -5.3], "r²SCAN+rVV10": [-6.6, -5.8, -5.2], "optB88-vdW": [-7.2, -6.3, -5.6], "RPBE": [-16.0, -13.6, -11.8], "range": [9.4, 7.8, 6.6], "range_without_RPBE": [0.6, 0.5, 0.4]}}}, "in_rev-vdW-DF2": {"apart": {"HI*": "it lies clear of the slab", "H*": "H to 1 Si", "I*": "I to 1 Ni and 1 Si"}, "along_the_path": {"before": {"eV_against_the_top_on_the_structures_mesh": -0.69, "parting_I1–H2_Å": 1.65, "bonded": "it lies clear of the slab"}, "top": {"eV_against_the_top_on_the_structures_mesh": 0.0, "parting_I1–H2_Å": 2.11, "bonded": "H to 1 Ni"}, "after": {"eV_against_the_top_on_the_structures_mesh": -0.3, "parting_I1–H2_Å": 2.85, "bonded": "I to 1 Ni; H to 1 Ni and 2 Si"}}, "at_the_top": {"bonds_to_the_slab_Å": {"H2–Ni(s)": [1.6]}, "own_bonds_Å": {"I1–H2": 2.11}, "bader_charge_e": -0.4, "bader_charges_e": {"I1": -0.26, "H2": -0.14}, "work_function_eV": {"the_layer_alone": 4.83, "with_it": 4.94}, "wavenumbers_cm-1": "423i 43 61 85 420 1321", "to_the_nearest_spectators_Å": ["I1–I(l) 3.57", "I1–I(l) 3.60", "I1–I(l) 3.97"], "structure_Å": "I1 0.00 0.00 2.90; H2 0.71 -0.14 0.92; Ni(s) -0.40 0.28 -0.16; I(l) 1.43 -3.05 1.72; I(l) -1.71 3.12 2.38; I(l) -2.49 -3.05 2.39"}}, "notes": ["On the clean face, the saddle's mode hardly changes the reacting I–H distance, so it's mainly another motion, such as a turn, a slide or an approach to the slab."], "doubts": ["Some of these results are doubtful; see the notes after them."], "notes_on_the_results": {"doubts": ["In rev-vdW-DF2 1 of 5 starts of HI* didn't stay as they were. The lowest of those bonded to a spectator, or changed or pushed off one, 0.49 eV above the given state.", "In rev-vdW-DF2 3 of 5 starts of HI* on the clean face didn't stay as they were. The lowest of those became H* + I*, 1.50 eV below the given state, which may be short-lived.", "I*, with the layer, moves an atom of the slab by about 0.8 Å, so it doesn't simply lie on the face as that was cut."]}, "run_times": ["a search for a fragment's layers with the learned potential PET-MAD (102 atoms): 2,554 s on 16 vCPUs (AMD EPYC).", "anneals by molecular dynamics, and relaxations with a learned potential, and not DFT (97 atoms): 63 s on one shared H100.", "relaxations with a learned potential, and not DFT (97 atoms): 1 s on one shared H100.", "rev-vdW-DF2 relaxation of a slab in our DFT code, 5 runs (97 atoms): 93 to 254 s each on 16 vCPUs (AMD EPYC, Intel Xeon).", "rev-vdW-DF2 single point on a slab in our DFT code, with a search for lower electronic states, 4 runs (97 to 99 atoms): 30 to 352 s each on 16 vCPUs (AMD EPYC).", "a search for a fragment's poses with the learned potential PET-MAD (92 atoms): 210 s on 16 vCPUs (AMD EPYC).", "a search for a step's saddles with the learned potential PET-MAD, 3 runs (92 to 99 atoms): 1,309 to 3,648 s each on 16 vCPUs (AMD EPYC, Intel Xeon).", "a search for a fragment's poses among spectators with the learned potential PET-MAD (99 atoms): 553 s on 16 vCPUs (Intel Xeon).", "rev-vdW-DF2 search for a saddle and its ends in our DFT code, with the learned potential PET-MAD choosing the steps (99 atoms): 735 s on 16 vCPUs (AMD EPYC).", "r²SCAN+rVV10 single point on a slab in our DFT code, with a search for lower electronic states, 2 runs (97 to 99 atoms): 143 to 501 s each on 16 vCPUs (AMD EPYC, Intel Xeon).", "optB88-vdW single point on a slab in our DFT code, with a search for lower electronic states, 2 runs (97 to 99 atoms): 51 to 59 s each on 16 vCPUs (AMD EPYC).", "RPBE single point on a slab in our DFT code, with a search for lower electronic states, 2 runs (97 to 99 atoms): 60 to 62 s each on 16 vCPUs (Intel Xeon).", "rev-vdW-DF2 force constants of an adsorbate by finite differences in our DFT code (99 atoms): 370 s on 16 vCPUs (Intel Xeon)."]}